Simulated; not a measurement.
{"formula": "Ca2IrSi", "space_group": "R3m", "property": "orbital make-up of the electronic states", "method": {"name": "r²SCAN+rVV10, with Löwdin's projections of the states", "program": "our DFT code", "known_error": "In our tests on 61 crystals, our DFT code and VASP agreed within 0.05 eV on a centre and 1 point on a share nine times in ten, but another choice of orbitals often changes a share by 10 to 60% of itself, and typically moves a centre by 0.1 eV, or by 0.3 for an early metal's d and 0.7 for a metal's p."}, "notes": ["Our DFT code projects the states on free atoms' orbitals, made orthogonal by Löwdin's method, and our own script averages over energy, so counts and shares are approximate.", "A shell's centre is the mean energy of the middle 80% of its filled states, over all its element's atoms, and its marks are the means around their 10% and 90% points. Its count includes its share of the bonds, so a formally empty shell has one too.", "Energies are from the Fermi level, and states are counted down to −12 eV, or −17 for Si 3p. A shell may have gaps between its marks, so its centre is a mean and needn't be a level. Weight in a distant band can pull a mark far out, and the centre too.", "Densities of states are of both spins, and are converged to about 5%, except beside narrow peaks and in dips. Those at the Fermi level are averaged over about 0.1 eV, so beside a steep edge they take in its tail.", "The rest of the states lies in shells that aren't named, such as most elements' outer s, or in no orbital, as between the atoms. Most metals' empty p shells aren't projected on, so their neighbours' counts and shares take in part of that weight.", "The empty d shell of Ca is projected on for the shares, and not for the counts.", "The d shell of Ca is wide enough to take in part of the neighbours' states, so its weight at the Fermi level can be too high.", "These states are calculated without spin–orbit coupling, which would split Ir 5d."], "structure": {"cell": {"a": 4.072, "c": 22.945}, "sites": [["Ca", "3a", 0, 0, 0], ["Ca", "3a", 0, 0, 0.1734], ["Ir", "3a", 0, 0, 0.4198], ["Si", "3a", 0, 0, 0.7534]], "relaxed_in": "r²SCAN+rVV10", "starting_structure": "a calculated one from the Alexandria database"}, "values": {"filled_shells": {"Ir 5d": {"electrons_per_atom": 8.4, "centre_eV": -2.97, "lower_mark_eV": -4.8, "upper_mark_eV": -1.4}, "Si 3p": {"electrons_per_atom": 3.3, "centre_eV": -3.45, "lower_mark_eV": -5.2, "upper_mark_eV": -0.4}}, "states_at_the_fermi_level_per_eV_per_atom": 0.75, "mean_states_per_eV_per_atom_in_ranges_from_the_fermi_level": {"−1.5 to 0 eV": 0.53, "−0.3 to 0 eV": 0.82, "0 to 0.3 eV": 0.62, "0 to 1.5 eV": 0.65}, "shares_at_the_fermi_level_percent": {"Ca 3d": 29, "Si 3p": 24, "Ir 5d": 20, "the rest": 27}, "states_at_the_fermi_level_per_eV_per_atom_of_its_element": {"Ca 3d": 0.44, "Ir 5d": 0.58, "Si 3p": 0.72}}, "ground_state": {"method": "r²SCAN+rVV10", "program": "our DFT code", "energy_above_hull_meV_per_atom": 61, "magnetic_order": "none"}, "notes_on_the_results": {"notes": ["Within 1.5 eV of the Fermi level the density of states, per eV and atom and averaged over about 0.1 eV, is highest (0.82) at −0.15 eV. Within 1.5 eV of the Fermi level it is lowest (0.16) at −1.30 eV."]}, "run_times": {"this_property": ["Our DFT code, r²SCAN+rVV10 single point with density of states, 2 runs (4 atoms, 10×10×10 k-mesh, 19×19×19 k-mesh for the density of states): 23 s each on 16 vCPUs (AMD EPYC).", "Of these, the runs added for the analysis of the shells (methods run: r²SCAN+rVV10) used 6.1 vCPU-minutes.", "Of these, the runs added for the analysis of the Fermi level (methods run: r²SCAN+rVV10) used 6.1 vCPU-minutes.", "A calculation may also rest on runs that weren't added for it."]}}